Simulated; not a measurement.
{"formula": "TaAsO4", "space_group": "Pc", "property": "band gap", "method": {"name": "HSE06, without phonons or spin–orbit coupling, but for the values that name the coupling", "program": "dft", "known_error": "In our tests on 25 oxides of early transition metals to which it gave 2 to 4 eV, HSE06 missed the measured gap, mostly an edge of absorption, by 0.4 eV on average, and was usually too wide."}, "notes": ["HSE06's band edges were sought on its k-mesh, at points where the ground state's bands lie at or near their edges, and where its own levels pointed to a narrower gap. So a place that symmetry doesn't fix is usually taken from those bands, and is only rough.", "The change that spin–orbit coupling makes to the gap is from HSE06 made self-consistent with it.", "Coordinates of k are in the reciprocal axes of the conventional cell."], "values": {"band_gap_eV": 3.91, "gap_type": "indirect", "valence_top_at": "zone-boundary point k = (0.5, 0.5, 0)", "conduction_bottom_at": "near k = (0.52, 0.5, −0.31)", "least_direct_gap_eV": 4.11, "least_direct_gap_at": "near k = (0.47, 0.5, −0.16)", "band_gap_with_spin_orbit_eV": 3.87, "least_direct_gap_with_spin_orbit_eV": 4.06}, "structure": {"cell": {"a": 5.088, "b": 5.487, "c": 5.664, "beta": 101.32}, "sites": [["Ta", "2a", 0, 0.1617, 0], ["As", "2a", 0.4491, 0.3128, 0.5868], ["O", "2a", 0.238, 0.1119, 0.7232], ["O", "2a", 0.2455, 0.4212, 0.109], ["O", "2a", 0.7094, 0.3632, 0.85], ["O", "2a", 0.8493, 0.1043, 0.2781]], "relaxed_in": "r²SCAN", "starting_structure": "a calculated one from the Materials Project"}, "ground_state": {"method": "r²SCAN", "program": "dft", "energy_above_hull_meV_per_atom": 59, "band_gap_eV": 3.07, "band_gap_with_spin_orbit_eV": 3.02, "magnetic_order": "none"}, "notes_on_the_results": {"notes": ["The remaining notes are on the crystal's structure and ground state.", "Another structure of this formula, one built by analogy with a form of BiTaO₄, in space group P-1, lies 35 meV per atom below the crystal."]}, "run_times": {"this_property": ["HSE06 single point with band energies, 2 runs (12 atoms): 10 s (36 k-points, bands at 7 k-points) and 11 s (24 k-points, bands at 2 k-points) on 16 vCPUs (AMD EPYC).", "HSE06+SOC single point with band energies (12 atoms, 24 k-points, bands at 2 k-points): 76 s on 16 vCPUs (Intel Xeon).", "Together these used 26 vCPU-minutes."]}}